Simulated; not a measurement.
{"formula": "La6SbAs2Te3", "space_group": "C2/m", "property": "electric field gradients and quadrupole couplings", "method": {"name": "r²SCAN+rVV10", "program": "dft", "known_error": "In our tests on 74 crystals, 83 quadrupole couplings of various elements lay typically 10% from the measured ones, and within 25% four times in five, though small ones can be far off."}, "notes": ["The gradients are for atoms at rest. Vzz is the tensor's principal value of largest size. A coupling is the size of eQVzz/h, for the isotope's tabulated quadrupole moment Q (Stone, IAEA, INDC(NDS)-0833, 2021). A site's number counts its element's sites in the structure's order.", "Spin–orbit coupling is left out, which can move the gradients at and beside Sb and Te. In our tests it moved some heavy elements' by next to nothing, and Bi's in Bi₂Se₃ by over half."], "caution": "Some of these results are doubtful; see the notes after them.", "values": {"sites": {"La1": {"Vzz_1e21_V_per_m2": -0.82, "asymmetry": 0.09, "isotope": "139La", "quadrupole_coupling_size_MHz": 4.09, "highest_NQR_line_MHz": 0.875}, "La2": {"Vzz_1e21_V_per_m2": 0.63, "asymmetry": 0.61, "isotope": "139La", "quadrupole_coupling_size_MHz": 3.12, "highest_NQR_line_MHz": 0.644}, "La3": {"Vzz_1e21_V_per_m2": 1.17, "asymmetry": 0.49, "isotope": "139La", "quadrupole_coupling_size_MHz": 5.84, "highest_NQR_line_MHz": 1.22}, "Sb": {"Vzz_1e21_V_per_m2": 2.03, "asymmetry": 0.25, "isotope": "121Sb", "quadrupole_coupling_size_MHz": 26.7, "highest_NQR_line_MHz": 7.92}, "As": {"Vzz_1e21_V_per_m2": 0.96, "asymmetry": 0.66, "Vzz_axis": "at 67° to its shortest bond (to La)", "isotope": "75As", "quadrupole_coupling_size_MHz": 7.23, "highest_NQR_line_MHz": 3.87}, "Te1": {"Vzz_1e21_V_per_m2": 2.78, "asymmetry": 0.45}, "Te2": {"Vzz_1e21_V_per_m2": -1.35, "asymmetry": 0.47}}}, "structure": {"cell": {"a": 19.739, "b": 4.484, "c": 9.078, "beta": 104.12}, "sites": [["La", "4i", 0.1672, 0, 0.1048], ["La", "4i", 0.1731, 0, 0.5694], ["La", "4i", 0.4912, 0, 0.7489], ["Sb", "2a", 0, 0, 0], ["As", "4i", 0.332, 0, 0.665], ["Te", "2c", 0, 0, 0.5], ["Te", "4i", 0.3362, 0, 0.1666]], "relaxed_in": "r²SCAN+rVV10", "starting_structure": "a calculated one from the Alexandria database"}, "ground_state": {"method": "r²SCAN+rVV10", "program": "dft", "energy_above_hull_meV_per_atom": 8, "magnetic_order": "none"}, "notes_on_the_results": {"notes": ["By Löwdin's projections, As's p orbital along the axis of Vzz holds 1.32 electrons, and the two across it 1.31 each on average. These counts move charge from anions to cations, so they compare only between sites with like neighbours, and to about 0.03 electron. In our tests an imbalance of under 0.2 electron followed the gradient poorly.", "At La1, La2, La3, Sb, Te1 and Te2, a coarser mesh of k-points may change the gradient by up to a quarter, or by 0.04 × 10²¹ V/m² where it is small."]}, "run_times": {"this_property": ["r²SCAN+rVV10 single point with electric field gradients, 2 runs (12 atoms): 20 s (525 k-points) and 21 s (270 k-points) on 16 vCPUs.", "r²SCAN+rVV10 single point (12 atoms, 270 k-points): 63 s on 16 vCPUs (Intel Xeon).", "Together these used 28 vCPU-minutes."]}}